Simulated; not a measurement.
{"formula": "NaAgHfCl6", "space_group": "P-31c", "property": "relaxed structure and formation energy", "method": {"name": "r²SCAN+rVV10", "program": "dft"}, "notes": ["A learned potential took the relaxation's first steps, and DFT finished it. No distortion of lower symmetry was looked for, except any that an order of spins or orbitals brings, so the crystal may be unstable against one.", "The values with spin–orbit coupling rest on a further run, with no atom moved. All the others leave it out.", "The hull is built from a list of measured and predicted phases of these elements, in the same method. Most of those were relaxed by a learned potential and then loosely by DFT, which in a few left the potential's cell as it was.", "In our tests the cohesive energies of 22 transition metals missed by 0.4 eV per atom on average, and a compound carries its elements' errors in proportion.", "The formation energy is relative to bcc Na, fcc Ag, hcp Hf and Cl₂ molecules.", "Our list of phases has no other structure of this formula, so none was compared.", "r²SCAN+rVV10 puts Cu's and Ag's filled d levels too high, so such a compound's gap is typically 1 to 2 eV too narrow, and can close."], "values": {"formation_energy_eV_per_atom": -1.845, "energy_above_hull_meV_per_atom": 11, "cohesive_energy_eV_per_atom": 3.94, "band_gap_eV": 3.3, "gap_is_direct": false, "least_direct_gap_eV": 3.35, "density_g_per_cm3": 3.85, "volume_Å3_per_atom": 25.05, "magnetic_order": "none", "formation_energy_with_spin_orbit_eV_per_atom": -1.843, "band_gap_with_spin_orbit_eV": 3.21, "least_direct_gap_with_spin_orbit_eV": 3.27, "dimensions_of_bonding": 3, "is_polar": false, "nearest_neighbours_Å": {"Hf–Cl": 2.46, "Ag–Cl": 2.73, "Na–Cl": 2.78}, "neighbours": {"Na": "6 Cl at 2.78 Å [NaCl₆ octahedron]", "Ag": "6 Cl at 2.73 Å [AgCl₆ octahedron, angles 79 to 95°]", "Hf": "6 Cl at 2.46 Å [HfCl₆ octahedron]", "Cl": "1 Hf at 2.46 Å, 1 Ag at 2.73 Å and 1 Na at 2.78 Å"}, "shortest_distances_of_other_pairs_Å": {"Ag–Hf": 3.83}, "lowest_mixture_of_other_formulas": [{"formula": "Ag2HfCl6", "space_group": "P2_1/c", "share_of_atoms": 0.5, "formation_energy_eV_per_atom": -1.516, "structure_is_from": "Alexandria"}, {"formula": "Na2HfCl6", "space_group": "P2_1/c", "share_of_atoms": 0.5, "formation_energy_eV_per_atom": -2.196, "structure_is_from": "OQMD"}], "energy_above_that_mixture_meV_per_atom": 11}, "structure": {"cell": {"a": 6.642, "c": 11.801}, "sites": [["Na", "2b", 0, 0, 0], ["Ag", "2c", "1/3", "2/3", 0.25], ["Hf", "2d", "2/3", "1/3", 0.25], ["Cl", "12i", 0.0323, 0.3658, 0.6289]], "relaxed_in": "r²SCAN+rVV10", "before_relaxation": {"source": "a calculated one from the Alexandria database", "space_group": "P-31c", "cell": {"a": 6.787, "c": 12.264}, "sites": [["Na", "2b", 0, 0, 0], ["Ag", "2c", "1/3", "2/3", 0.25], ["Hf", "2d", "2/3", "1/3", 0.25], ["Cl", "12i", 0.0364, 0.3715, 0.633]]}}, "notes_on_the_results": {"notes": ["Through its 6 Cl, Na shares corners with 6 Ag and 6 Hf. Through its 6 Cl, Ag shares edges with 3 Hf, and corners with 6 Na. Through its 6 Cl, Hf shares edges with 3 Ag, and corners with 6 Na.", "The relaxed crystal is itself among the listed phases, one from Alexandria.", "No moments survive from a start with parallel spins.", "The band gap is indirect, from Γ to M. The least direct gap lies at a point near k = (0.44, 0.11, 0.28). Here k is in the reciprocal axes of the conventional cell."], "on_the_method": {"known_error": "On compounds with a large volume per atom in our tests, it missed measured formation enthalpies by 0.06 eV per atom and volumes by 1.7% on average. Its competing phases and elements may have used any of our builds. Put on one zero, their energies agreed within 0.13 meV per atom in nine of ten, but about one magnetic run in fifty ended in another state."}}, "run_times": {"relaxation_and_ground_state": ["The learned potential PET-MAD, first guess at the structure, which DFT may not use (18 atoms): 10 s on 4 vCPUs (AMD EPYC).", "r²SCAN+rVV10 single point, 2 runs (18 atoms): 12 s (18 k-points) and 35 s (32 k-points, spin-polarised) on 4 vCPUs (Intel Xeon).", "r²SCAN+rVV10 single point (18 atoms, 144 k-points): 15 s on 16 vCPUs (Intel Xeon).", "r²SCAN+rVV10 relaxation (18 atoms, 32 k-points, 6 steps): 13 s on 16 vCPUs (Intel Xeon).", "r²SCAN+rVV10 single point with band energies, 2 runs (18 atoms, 32 k-points): 7 s (bands at 30 k-points) and 7 s (bands at 20 k-points) on 16 vCPUs.", "r²SCAN+rVV10+SOC single point with band energies (18 atoms, 18 k-points, bands at 9 k-points): 17 s on 16 vCPUs (Intel Xeon).", "Together these used 20 vCPU-minutes."]}}